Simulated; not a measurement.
{"formula": "TcC5O5Br", "space_group": "Pnma", "property": "orbital make-up of the electronic states", "method": {"name": "r²SCAN+rVV10, with Löwdin's projections of the states", "program": "our DFT code", "known_error": "In our tests on 61 crystals, our DFT code and VASP agreed within 0.05 eV on a centre and 1 point on a share nine times in ten, but another choice of orbitals often changes a share by 10 to 60% of itself, and typically moves a centre by 0.1 eV, or by 0.3 for an early metal's d and 0.7 for a metal's p."}, "notes": ["Our DFT code projects the states on free atoms' orbitals, made orthogonal by Löwdin's method, and our own script averages over energy, so counts and shares are approximate.", "A shell's centre is the mean energy of the middle 80% of its filled states, over all its element's atoms, and its marks are the means around their 10% and 90% points. Its count includes its share of the bonds, so a formally empty shell has one too.", "What a shell has below the lowest energy that is counted, as in the 2s bands of N, O and F, is left out, so its count can be short.", "Energies are from the valence-band top, and states are counted down to −12 eV. A shell may have gaps between its marks, so its centre is a mean and needn't be a level. Weight in a distant band can pull a mark far out, and the centre too.", "The shares of the highest filled and the lowest empty state are means over any states that are degenerate with them. Those within 0.3 eV can differ, since a flatter band nearby can outweigh that state.", "The rest of the states lies in shells that aren't named, such as most elements' outer s, or in no orbital, as between the atoms. Most metals' empty p shells aren't projected on, so their neighbours' counts and shares take in part of that weight.", "These states are calculated without spin–orbit coupling, which would split Br 4p.", "The remaining notes are on the crystal's structure and ground state.", "In a crystal of molecules, the gap in r²SCAN+rVV10 was typically 35 to 45% narrower than by G₀W₀ in our tests."], "structure": {"cell": {"a": 11.596, "b": 11.306, "c": 6.023}, "sites": [["Tc", "4c", 0.119, 0.25, 0.0499], ["C", "4c", 0.0232, 0.25, 0.791], ["C", "8d", 0.0243, 0.1222, 0.1906], ["C", "8d", 0.223, 0.1248, 0.924], ["O", "4c", 0.465, 0.25, 0.8631], ["O", "8d", 0.0259, 0.5459, 0.734], ["O", "8d", 0.2175, 0.5535, 0.3576], ["Br", "4c", 0.2535, 0.25, 0.4026]], "relaxed_in": "r²SCAN+rVV10", "starting_structure": "a calculated one from the Open Quantum Materials Database"}, "values": {"filled_shells": {"Tc 4d": {"electrons_per_atom": 6.0, "centre_eV": -2.75, "lower_mark_eV": -7.5, "upper_mark_eV": -0.5}, "C 2p": {"electrons_per_atom": 2.1, "centre_eV": -6.09, "lower_mark_eV": -7.5, "upper_mark_eV": -3.9}, "O 2p": {"electrons_per_atom": 4.3, "centre_eV": -6.54, "lower_mark_eV": -9.0, "upper_mark_eV": -4.1}, "Br 4p": {"electrons_per_atom": 5.5, "centre_eV": -1.03, "lower_mark_eV": -2.0, "upper_mark_eV": -0.2}}, "shares_within_0.3_eV_of_the_valence_band_top_percent": {"Br 4p": 66, "Tc 4d": 22, "O 2p": 6, "C 2p": 4, "the rest": 1}, "shares_within_0.3_eV_of_the_conduction_band_bottom_percent": {"C 2p": 55, "O 2p": 24, "Br 4p": 9, "Tc 4d": 5, "the rest": 7}, "shares_of_the_highest_filled_state_percent": {"Br 4p": 60, "Tc 4d": 31, "O 2p": 4, "C 2p": 3, "the rest": 1}, "shares_of_the_lowest_empty_state_percent": {"C 2p": 55, "O 2p": 25, "Br 4p": 7, "Tc 4d": 6, "the rest": 7}}, "ground_state": {"method": "r²SCAN+rVV10", "program": "our DFT code", "energy_above_hull_meV_per_atom": 200, "magnetic_order": "none"}, "run_times": {"this_property": ["Our DFT code, r²SCAN+rVV10 single point with density of states (48 atoms, 36 k-points, 225-point k-mesh for the density of states): 2.0 min on 16 vCPUs (Intel Xeon)."]}}